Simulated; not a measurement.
{"formula": "Nb4AuC2S", "space_group": "P-6m2", "property": "relaxed structure and formation energy", "method": {"name": "r²SCAN", "program": "dft", "known_error": "On alloys and other crystals with few anions or none in our tests, it missed measured formation enthalpies by 0.05 eV per atom and volumes by 1.5% on average. Its competing phases and elements may have used any of our builds. Put on one zero, their energies agreed within 0.13 meV per atom in nine of ten, but about one magnetic run in fifty ended in another state."}, "notes": ["A learned potential took the relaxation's first steps, and DFT finished it. No distortion of lower symmetry was looked for, except any that an order of spins or orbitals brings, so the crystal may be unstable against one.", "The values with spin–orbit coupling rest on a further run, with no atom moved. All the others leave it out.", "The hull is built from a list of measured and predicted phases of these elements, in the same method. Most of those were relaxed by a learned potential and then loosely by DFT, which in a few left the potential's cell as it was.", "In our tests the cohesive energies of 22 transition metals missed by 0.4 eV per atom on average, and a compound carries its elements' errors in proportion.", "The states at the Fermi level are averaged over about 0.1 eV.", "A label such as Nb1 counts that element's sites, in the structure's order.", "Our list of phases has no other structure of this formula, so none was compared."], "structure": {"cell": {"a": 3.265, "c": 12.454}, "sites": [["Nb", "2g", 0, 0, 0.3585], ["Nb", "2h", "1/3", "2/3", 0.1771], ["Au", "1a", 0, 0, 0], ["C", "2i", "2/3", "1/3", 0.2631], ["S", "1d", "1/3", "2/3", 0.5]], "relaxed_in": "r²SCAN", "before_relaxation": {"source": "a calculated one from the Open Quantum Materials Database", "space_group": "P-6m2", "cell": {"a": 3.264, "c": 12.656}, "sites": [["Nb", "2g", 0, 0, 0.3589], ["Nb", "2h", "1/3", "2/3", 0.1773], ["Au", "1a", 0, 0, 0], ["C", "2i", "2/3", "1/3", 0.2633], ["S", "1d", "1/3", "2/3", 0.5]]}}, "values": {"formation_energy_eV_per_atom": -0.719, "energy_above_hull_meV_per_atom": 0, "cohesive_energy_eV_per_atom": 6.64, "band_gap_eV": 0.0, "states_at_fermi_level_per_eV_per_atom": 0.37, "unenhanced_sommerfeld_coefficient_mJ_per_K2_per_mol_of_atoms": 0.87, "density_g_per_cm3": 9.02, "volume_Å3_per_atom": 14.37, "magnetic_order": "none", "formation_energy_with_spin_orbit_eV_per_atom": -0.724, "band_gap_with_spin_orbit_eV": 0.0, "states_at_fermi_level_with_spin_orbit_per_eV_per_atom": 0.37, "dimensions_of_bonding": 3, "is_polar": false, "nearest_neighbours_Å": {"Nb–C": 2.17, "Nb–S": 2.58, "Nb–Au": 2.9}, "neighbours": {"Nb1": "3 C at 2.23 Å, 3 S at 2.58 Å and 10 Nb (3 at 2.94, 6 at 3.27 and 1 at 3.52 Å) [NbC₃S₃ octahedron, angles 78 to 94°]", "Nb2": "3 C at 2.17 Å, 3 Au at 2.90 Å and 9 Nb (3 at 2.94 and 6 at 3.27 Å)", "Au": "6 Nb at 2.90 Å and 6 Au at 3.27 Å [anticuboctahedron]", "C": "6 Nb (3 at 2.17 and 3 at 2.23 Å)", "S": "6 Nb at 2.58 Å"}, "lowest_mixture_of_other_formulas": [{"formula": "Nb2AuC", "space_group": "P6_3/mmc", "share_of_atoms": 0.5, "formation_energy_eV_per_atom": -0.472, "structure_is_from": "our own calculations"}, {"formula": "Nb6C5", "space_group": "C2/m", "share_of_atoms": 0.258, "formation_energy_eV_per_atom": -0.699, "structure_is_from": "the Materials Project"}, {"formula": "Nb3S4", "space_group": "P6_3/m", "share_of_atoms": 0.219, "formation_energy_eV_per_atom": -1.303, "structure_is_from": "the Materials Project"}, {"formula": "Nb2C", "space_group": "Pnma", "share_of_atoms": 0.023, "formation_energy_eV_per_atom": -0.591, "structure_is_from": "the Materials Project"}], "energy_above_that_mixture_meV_per_atom": -4}, "notes_on_the_results": {"notes": ["Through its 3 C and 3 S, Nb1 shares a face with 1 Nb, edges with 9 Nb, and corners with 9 Nb (Nb–C/S–Nb 137 to 177°). Through its 3 C, Nb2 shares edges with 3 Nb, and corners with 9 Nb (Nb–C–Nb 98 to 177°). That count leaves out Au.", "The formation energy is relative to bcc Nb, fcc Au, graphite and orthorhombic S₈.", "No lower state came from starting with parallel spins."]}, "run_times": {"relaxation_and_ground_state": ["The learned potential PET-MAD, first guess at the structure, which DFT may not use (8 atoms): 10 s on 4 vCPUs (AMD EPYC).", "r²SCAN single point, 5 runs (8 atoms): from 7 s (363 k-points, light settings) to 16 s (900 k-points) on 4 vCPUs (AMD EPYC), summing to 55 s.", "r²SCAN relaxation (8 atoms, 432 k-points, 5 steps): 15 s on 4 vCPUs (AMD EPYC).", "r²SCAN relaxation (8 atoms, 900 k-points, 4 steps): 11 s on 16 vCPUs (AMD EPYC).", "r²SCAN single point with band energies (8 atoms, 576 k-points, bands at 184 k-points): 28 s on 4 vCPUs (AMD EPYC).", "r²SCAN single point with density of states (8 atoms, 243 k-points, 1,944-point k-mesh for the density of states): 18 s on 4 vCPUs (AMD EPYC).", "r²SCAN+SOC single point with density of states (8 atoms, 243 k-points, 1,944-point k-mesh for the density of states): 20 s on 16 vCPUs (AMD EPYC).", "Together these used 17 vCPU-minutes."]}}